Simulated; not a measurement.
{"formula": "TiAu", "space_group": "P4/nmm", "property": "relaxed structure and ground state", "method": {"name": "PBE", "program": "VASP 6.6.1", "in_general": "The crystal is relaxed with density functional theory in VASP, a plane-wave PAW code, using PBE, a GGA functional, with spin. DFT starts from a learned potential's guess (PET-MAD or PET-OMat) where that lies near the starting structure, and from the starting structure too where the guess goes far. A few collinear magnetic orders are tried wherever a moment survives, and the relaxation keeps the starting symmetry unless such an order lowers it. All this is at 0 K, for perfectly ordered crystals, without zero-point energy, spin–orbit coupling, a Hubbard U or long-range dispersion forces. VASP gives the energies, forces and stresses, and our own optimiser moves the atoms and the cell, with the stress corrected for the finite cutoff."}, "values": {"volume_Å3_per_atom": 17.15, "density_g_per_cm3": 11.85, "formation_energy_eV_per_atom": -0.444, "band_gap_eV": 0.0, "magnetic_order": "none"}, "structure": {"origin_choice": 2, "cell": {"a": 3.35, "c": 6.112}, "sites": [["Ti", "2c", 0.25, 0.25, 0.1349], ["Au", "2c", 0.25, 0.25, 0.6405]], "relaxed_in": "PBE", "starting_structure": "a calculated one from the Materials Project", "before_relaxation": {"space_group": "P4/nmm", "origin_choice": 2, "cell": {"a": 3.322, "c": 6.103}, "sites": [["Ti", "2c", 0.25, 0.25, 0.1355], ["Au", "2c", 0.25, 0.25, 0.6397]]}}, "notes_on_the_results": {"notes": ["Relaxed TiAu: space group P4/nmm, 4 atoms in the primitive cell, 17.15 Å³ per atom, 11.85 g/cm³", "Neighbours: Ti has 6 Au (4 at 2.74, 1 at 3.02 and 1 at 3.09 Å) and 8 Ti (4 at 2.89 and 4 at 3.35 Å). Au has 6 Ti (4 at 2.74, 1 at 3.02 and 1 at 3.09 Å) and 4 Au at 2.93 Å.", "Formation energy: −0.444 eV per atom, from hcp Ti (space group P6_3/mmc) and fcc Au (space group Fm-3m).", "Magnetism: no moments. No lower state came from starting with parallel spins.", "Band gap (PBE): none, so it is a metal. The density of states at the Fermi level, averaged over about 0.1 eV, is 0.53 per eV per atom."]}, "run_times": {"this_calculation": ["VASP, PBE single point, 3 runs (4 atoms, light settings): from 17 s (384 k-points) to 36 s (384 k-points, spin-polarised) on 16 vCPUs, summing to 73 s.", "The learned potential PET-OMat, finite-difference Hessian to precondition DFT's relaxation, 2 runs (4 atoms): 8 to 10 s each on 4 vCPUs (AMD EPYC).", "VASP, PBE relaxation, 2 runs (4 atoms): 47 s (294 k-points, 3 steps) and 82 s (1,452 k-points, 2 steps) on 16 vCPUs (AMD EPYC).", "VASP, PBE single point with band energies (4 atoms, 648 k-points, bands at 165 k-points): 64 s on 16 vCPUs (Intel Xeon).", "Together these used 72 vCPU-minutes."]}}